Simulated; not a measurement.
{"conductor": "IrSi (MnP type)", "space_group": "Pnma (62)", "shape": "a free-standing wire along [001]", "atoms_in_the_bare_cut's_repeat": "Ir20Si20", "nominal_diameter_nm_at_r²SCAN's_lattice": 1.07, "series": ["The wires of IrSi (MnP type) along [001]", "Conductors' bare wires of about 1.25 nm in diameter"], "about": "The ballistic conductance counts the channels that are open along the current, with the atoms at rest. It's the most that this perfect periodic structure could pass, with ideal contacts, and isn't a resistivity: a real line conducts far less once it's longer than a mean free path, and roughness can scatter its surface's states most.", "method": "Plane-wave PAW DFT in VASP, in r²SCAN, PBEsol, RPBE and PBEsol+SOC, at 450 eV, with the datasets Si and Ir, about 11 Å of vacuum and no dipole correction. The structure is r²SCAN's, and in PBEsol and RPBE it's scaled evenly to that method's own bulk volume, without being relaxed again. PBEsol+SOC adds spin–orbit coupling to PBEsol's converged potential, without further self-consistency. The self-consistent run, which gives the work function, has a Gaussian smearing of 0.06 eV, and k-points that span 60 Å or more. In its fixed potential we took the bands and their slopes at 33 k-points in r²SCAN, on a mesh that is 3 times as fine near the Fermi level. Our own script then continued each level linearly across its cell of that mesh, found the chemical potential at 300 K, and averaged the number of open channels over the electrons' energies. The bulk's values are calculated likewise, along the same direction. The nominal diameter and cross-section are those of a cylinder that holds the conductor's atoms at the bulk's mean volume for an atom. The excess energy is at 0 K, over as much of the bulk crystal as its atoms make. 1 fΩ m² is 10⁻¹⁵ Ω m², and one quantum is 77.5 µS.", "structure_found_by": "Of the round cuts of about this diameter through the crystal, we took the one that breaks the fewest bonds for its girth and keeps near the formula, by a count of bonds and not by DFT. It keeps r²SCAN's bulk lattice along its axis, in the shortest repeat. PBEsol relaxed all its atoms, both as cut and from a shaken start with no symmetry. The shaken one ended no lower, to within 11 meV, so r²SCAN then relaxed the other. Longer repeats and other packings weren't searched, so it needn't be the lowest form, and a real wire might reconstruct or break up. r²SCAN's relaxation has 0.1 eV of smearing, and k-points that span 80 Å or more. With those it also tried a start with parallel moments and one with mixed signs. No moment of 0.1 μB stayed that lowers the cell by 3 meV, so the final runs start with no spin.", "tests": "Our sums gave free electrons' exact conductance within 1% in one, two and three dimensions, but they can miscount at a node or a small gap, usually upwards, unless the mesh there is very fine. Several metals' bulk conductances are within about 1% of those that a second code, our DFT code, gave by another method, and CoSi's and CuAl2's within 3%. A finer mesh moved most tested bulks' by at most about 1%. In six wires, of Cu, Ru, Mo, NiAl, CoSi and NbAs, a cutoff of 600 eV, 5 Å more vacuum or denser k-points in the self-consistent run moved r²SCAN's conductance by at most 1.3%, its excess energy by 0.2% and its work function by 0.09 eV (2%). Two other settings matter more. ", "lab_check": "The conductance hasn't been checked against measurements. The work functions missed our check, on 24 clean faces of ten elements, in films of 1.5 nm or more, against Derry, Kern and Worth's recommended values (as arXiv:1902.07811 quotes them). On average r²SCAN's were 0.28 eV (5.9%) off, PBEsol's 0.20 eV (4.2%) and RPBE's 0.41 eV (8.7%), mostly too low, where our mark was 5%. Their changes between faces were 38 to 43% off, against a mark of 35%, though about 89% had the right sign.", "results": {"r²SCAN": {"ballistic_conductance_along": {"[001]": {"in_quanta_of_2e2_over_h": 3.13, "per_area_of_the_cross_section_per_fOhm_m2": 0.268, "the_bulk's_per_fOhm_m2": 0.318, "over_the_bulk's": 0.842, "quanta_with_the_chemical_potential_shifted_by_eV": {"-0.2": 4.28, "-0.1": 3.24, "+0.1": 4.3, "+0.2": 4.23}, "conductivity_over_the_bulk's_if_all_states_had_one_lifetime": 0.46}}, "density_of_states_at_the_chemical_potential_per_eV_and_atom_of_the_conductor": 0.416, "the_bulk's_density_of_states": 0.323, "work_function_eV": 4.83, "excess_energy_eV_per_atom": 0.758, "excess_energy_per_nominal_surface_J_m2": 2.3}, "PBEsol": {"lengths_scaled_by": 0.9965, "ballistic_conductance_along": {"[001]": {"in_quanta_of_2e2_over_h": 3.43, "per_area_of_the_cross_section_per_fOhm_m2": 0.296, "the_bulk's_per_fOhm_m2": 0.33, "over_the_bulk's": 0.897, "quanta_with_the_chemical_potential_shifted_by_eV": {"-0.2": 4.29, "-0.1": 3.49, "+0.1": 4.52, "+0.2": 3.82}, "conductivity_over_the_bulk's_if_all_states_had_one_lifetime": 0.515}}, "density_of_states_at_the_chemical_potential_per_eV_and_atom_of_the_conductor": 0.458, "the_bulk's_density_of_states": 0.352, "work_function_eV": 4.85, "excess_energy_eV_per_atom": 0.795, "excess_energy_per_nominal_surface_J_m2": 2.43}, "RPBE": {"lengths_scaled_by": 1.0094, "ballistic_conductance_along": {"[001]": {"in_quanta_of_2e2_over_h": 3.19, "per_area_of_the_cross_section_per_fOhm_m2": 0.268, "the_bulk's_per_fOhm_m2": 0.325, "over_the_bulk's": 0.826, "quanta_with_the_chemical_potential_shifted_by_eV": {"-0.2": 4.15, "-0.1": 3.36, "+0.1": 4.68, "+0.2": 3.82}, "conductivity_over_the_bulk's_if_all_states_had_one_lifetime": 0.465}}, "density_of_states_at_the_chemical_potential_per_eV_and_atom_of_the_conductor": 0.469, "the_bulk's_density_of_states": 0.371, "work_function_eV": 4.68, "excess_energy_eV_per_atom": 0.637, "excess_energy_per_nominal_surface_J_m2": 1.9}, "PBEsol+SOC": {"lengths_scaled_by": 0.9965, "ballistic_conductance_along": {"[001]": {"in_quanta_of_2e2_over_h": 2.95, "per_area_of_the_cross_section_per_fOhm_m2": 0.255, "the_bulk's_per_fOhm_m2": 0.313, "over_the_bulk's": 0.815, "quanta_with_the_chemical_potential_shifted_by_eV": {"-0.2": 2.7, "-0.1": 3.18, "+0.1": 2.94, "+0.2": 2.91}, "conductivity_over_the_bulk's_if_all_states_had_one_lifetime": 0.47}}, "density_of_states_at_the_chemical_potential_per_eV_and_atom_of_the_conductor": 0.396, "the_bulk's_density_of_states": 0.356}}, "agreement_on_the_conductance_per_area": {"[001]": {"range_across_methods_as_percent_of_their_mean": 15, "it_is": "below the bulk's in every method"}}, "inside_the_wire": {"about": "In r²SCAN. The shares of the conductance along [001] weigh each state by its projections on the atoms' spheres, which favour d orbitals.", "a_bond_joins_atoms_of_the_ideal_cut_within_A": 2.89, "percent_of_the_bulk's_bonds_lost": 24, "mean_change_in_a_bond's_length_percent": -1.4, "widest_distance_across_between_nuclei_A": 10.2, "percent_of_atoms_that_lost_a_bond": 65, "percent_of_the_conductance_on_those": 69}, "structure_in_r²SCAN": {"repeat_A": [[6.2777, 0.0, 0.0]], "currents'_directions": {"[001]": [1.0, 0.0, 0.0]}, "atoms_A": [["Si", 2.767, 4.544, 8.967], ["Si", 5.905, 6.206, 9.653], ["Ir", 5.041, 4.536, 7.978], ["Ir", 1.902, 6.214, 10.641], ["Ir", 4.456, 4.597, 10.714], ["Ir", 1.317, 6.153, 7.905], ["Si", 5.897, 2.869, 9.663], ["Si", 2.758, 7.881, 8.957], ["Si", 3.563, 6.203, 7.039], ["Si", 0.424, 4.547, 11.58], ["Ir", 1.839, 2.749, 10.671], ["Ir", 4.978, 8.001, 7.949], ["Ir", 1.377, 2.866, 7.943], ["Ir", 4.516, 7.884, 10.677], ["Si", 0.277, 4.53, 6.141], ["Si", 3.416, 6.22, 12.478], ["Si", 3.629, 2.897, 6.763], ["Si", 0.49, 7.853, 11.856], ["Si", 3.558, 2.944, 12.542], ["Si", 0.419, 7.806, 6.077], ["Si", 2.962, 1.443, 8.923], ["Si", 6.101, 9.307, 9.696], ["Ir", 1.094, 5.978, 13.333], ["Ir", 4.233, 4.772, 5.286], ["Ir", 4.93, 4.701, 13.446], ["Ir", 1.791, 6.049, 5.173], ["Ir", 5.078, 1.509, 7.866], ["Ir", 1.939, 9.241, 10.753], ["Ir", 4.402, 1.578, 10.875], ["Ir", 1.263, 9.172, 7.744], ["Si", 0.187, 1.527, 11.897], ["Si", 3.326, 9.223, 6.722], ["Ir", 1.26, 3.142, 13.28], ["Ir", 4.399, 7.608, 5.339], ["Ir", 1.892, 3.15, 5.256], ["Ir", 5.031, 7.6, 13.364], ["Si", 0.279, 1.71, 6.065], ["Si", 3.418, 9.04, 12.555], ["Si", 2.803, 4.663, 14.357], ["Si", 5.941, 6.087, 4.262]]}, "run_times": ["r²SCAN relaxation of a bulk crystal, in VASP, 2 runs (8 atoms): 68 to 396 s each on 16 vCPUs (AMD EPYC).", "r²SCAN bands of a bulk crystal, in VASP (8 atoms): 623 s on 32 vCPUs (AMD EPYC).", "PBEsol relaxation of a bulk crystal, in VASP, 2 runs (8 atoms): 51 to 245 s each on 16 vCPUs (AMD EPYC).", "PBEsol bands of a bulk crystal, in VASP (8 atoms): 391 s on 32 vCPUs (AMD EPYC).", "RPBE relaxation of a bulk crystal, in VASP, 2 runs (8 atoms): 37 to 242 s each on 16 vCPUs (AMD EPYC).", "RPBE bands of a bulk crystal, in VASP (8 atoms): 320 s on 32 vCPUs (AMD EPYC).", "PBEsol bands with spin–orbit coupling of a bulk crystal, in VASP (8 atoms): 1,345 s on 32 vCPUs (Intel Xeon).", "PBEsol relaxation of a wire, in VASP, 2 runs (40 atoms): 1,482 to 1,710 s each on 32 vCPUs (AMD EPYC, Intel Xeon).", "r²SCAN relaxation of a wire, in VASP (40 atoms): 3,878 s on 32 vCPUs (AMD EPYC).", "r²SCAN single point of a wire, in VASP, 2 runs (40 atoms): 2,174 to 2,221 s each on 32 vCPUs (AMD EPYC).", "r²SCAN bands of a wire, in VASP (40 atoms): 2,451 s on 32 vCPUs (Intel Xeon).", "r²SCAN single point of a bulk crystal, in VASP (8 atoms): 183 s on 16 vCPUs (Intel Xeon).", "PBEsol bands of a wire, in VASP (40 atoms): 1,290 s on 32 vCPUs (AMD EPYC).", "PBEsol single point of a bulk crystal, in VASP (8 atoms): 110 s on 16 vCPUs (AMD EPYC).", "RPBE bands of a wire, in VASP (40 atoms): 2,074 s on 32 vCPUs (AMD EPYC).", "RPBE single point of a bulk crystal, in VASP (8 atoms): 114 s on 16 vCPUs (AMD EPYC).", "PBEsol bands with spin–orbit coupling of a wire, in VASP (40 atoms): 4,733 s on 32 vCPUs (AMD EPYC)."]}